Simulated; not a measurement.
{"formula": "Ca3Pt4Si2", "space_group": "C2/m", "property": "plasma frequency and Fermi velocity", "method": {"name": "r²SCAN", "program": "The DFT code and BoltzTraP2 26.3.1", "known_error": "In our tests on 28 metals, its plasma frequencies missed the measured ones by 13% in the median and were mostly too high, most of all in the magnets Fe and FeSn, at 1.7 and 2.6 times the measured."}, "notes": ["BoltzTraP2 interpolated the bands from 2664 irreducible k-points. The sums over the Fermi surface are at 300 K, without spin–orbit coupling. The plasma frequency is Drude's, unscreened. All electrons are taken to have one mean free path λ, which isn't calculated. Correlations that make electrons heavier are left out."], "values": {"plasma_frequency_eV": 3.88, "rms_fermi_velocity_1e5_m_per_s": 4.83, "resistivity_times_mean_free_path_1e-16_ohm_m2": 18.0, "lowest_plasma_frequency_eV": 2.04, "highest_plasma_frequency_eV": 5.0, "resistivity_times_mean_free_path_along_best_axis_1e-16_ohm_m2": 11.2, "resistivity_times_mean_free_path_along_worst_axis_1e-16_ohm_m2": 47.8}, "structure": {"cell": {"a": 10.622, "b": 4.241, "c": 8.386, "beta": 108.83}, "sites": [["Ca", "2a", 0, 0, 0], ["Ca", "4i", 0.3751, 0, 0.3026], ["Pt", "4i", 0.1096, 0, 0.4248], ["Pt", "4i", 0.2791, 0, 0.9144], ["Si", "4i", 0.3265, 0, 0.6615]], "relaxed_in": "r²SCAN", "starting_structure": "a calculated one from the Alexandria database"}, "ground_state": {"method": "r²SCAN", "program": "dft", "energy_above_hull_meV_per_atom": 69, "magnetic_order": "none"}, "notes_on_the_results": {"notes": ["The plasma frequency is 5.00 eV along b, 4.01 at 20° from [10−1] and 2.04 at 6° from [101], with a root mean square of 3.88. On their own k-mesh, these sums have 0.49 states per eV and atom at the Fermi level.", "The resistivity times λ is 11.2 × 10⁻¹⁶ Ω m² along b, 17.8 at 19° from c and 47.8 at 19° from the normal to the bc plane, with a harmonic mean of 18.0."]}, "run_times": {"this_property": ["r²SCAN single point with band energies, 8 runs (9 atoms, 240 k-points): from 10 s (bands at 349 k-points) to 45 s (bands at 320 k-points) on 16 vCPUs, summing to 2.7 min.", "BoltzTraP2, band interpolation and Boltzmann transport, 4 runs (9 atoms): from 4 s (4 bands, 134 irreducible k-points) to 45 s (6 bands, 2,664 irreducible k-points) on 4 vCPUs (AMD EPYC), summing to 60 s.", "Together these used 47 vCPU-minutes."]}}